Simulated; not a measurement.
{"formula": "SrPbO3", "space_group": "Pnma", "property": "relaxed structure and ground state", "method": {"name": "revPBE", "program": "dft", "in_general": "The crystal is relaxed with density functional theory in a plane-wave PAW code, using revPBE, a GGA functional, with spin. DFT starts from a learned potential's guess (PET-MAD or PET-OMat) where that lies near the starting structure, and from the starting structure too where the guess goes far. A few collinear magnetic orders are tried wherever a moment survives, and the relaxation keeps the starting symmetry unless such an order lowers it. All this is at 0 K, for perfectly ordered crystals, without zero-point energy, spin–orbit coupling, a Hubbard U or long-range dispersion forces."}, "values": {"volume_Å3_per_atom": 15.72, "density_g_per_cm3": 7.24, "formation_energy_eV_per_atom": -1.557, "band_gap_eV": 0.73, "least_direct_gap_eV": 0.79, "magnetic_order": "none"}, "structure": {"cell": {"a": 6.145, "b": 8.537, "c": 5.994}, "sites": [["Sr", "4c", 0.0506, 0.25, 0.4863], ["Pb", "4a", 0, 0, 0], ["O", "4c", 0.4579, 0.25, 0.6027], ["O", "8d", 0.2041, 0.5546, 0.7008]], "relaxed_in": "revPBE", "starting_structure": "a measured one from the Crystallography Open Database", "before_relaxation": {"space_group": "Pnma", "cell": {"a": 5.964, "b": 8.32, "c": 5.86}, "sites": [["Sr", "4c", 0.0453, 0.25, 0.4879], ["Pb", "4a", 0, 0, 0], ["O", "4c", 0.4654, 0.25, 0.6129], ["O", "8d", 0.204, 0.553, 0.7046]]}}, "measured": ["Measured at an unlisted temperature: a = 5.964 Å, b = 8.320 Å and c = 5.860 Å (Zeitschrift für Naturforschung B 30, 277, 1975; COD 2002889). The relaxed volume is 8.1% larger. In the measured cell, the relaxed fractional coordinates put every atom within 0.08 Å of its measured place."], "notes_on_the_results": {"notes": ["Relaxed SrPbO₃: space group Pnma, 20 atoms in the primitive cell, 15.72 Å³ per atom, 7.24 g/cm³", "Neighbours: Sr has 8 O at 2.53 to 3.05 Å [1 more O at 3.58 Å]. Pb has 6 O (2 at 2.23 and 4 at 2.24 Å) [PbO₆ octahedron]. O1 has 2 Pb at 2.24 Å (145° apart) and 2 Sr at 2.53 and 2.60 Å. O2 has 2 Pb at 2.23 and 2.24 Å (148° apart) and 3 Sr (1 at 2.55, 1 at 2.83 and 1 at 3.05 Å). The shortest Sr–Pb distance is 3.49 Å.", "Formation energy: −1.557 eV per atom, from fcc Sr (space group Fm-3m, ferromagnetic in revPBE, unlike the real metal), fcc Pb (space group Fm-3m) and O₂ molecules.", "Magnetism: no moments survive from a start with parallel spins.", "Band gap (revPBE): 0.73 eV, indirect, from the zone-boundary point k = (0.5, 0, 0.5) to Γ. The least direct gap is 0.79 eV, at Γ. Here k is in the reciprocal axes of the conventional cell."]}, "run_times": {"this_calculation": ["revPBE single point, 2 runs (20 atoms): 16 s (144 k-points) and 17 s (36 k-points, spin-polarised) on 4 vCPUs (Intel Xeon).", "revPBE relaxation (20 atoms, 72 k-points, 7 steps): 10 s on 16 vCPUs (AMD EPYC).", "revPBE single point with band energies (20 atoms, 72 k-points, bands at 103 k-points): 11 s on 16 vCPUs (AMD EPYC).", "revPBE single point with band energies, 2 runs (20 atoms, 72 k-points): 10 s (bands at 15 k-points) and 14 s (bands at 7 k-points) on 4 vCPUs (Intel Xeon).", "Together these used 9.4 vCPU-minutes."]}}